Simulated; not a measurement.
{"formula": "BaNd2ZnS5", "space_group": "I4/mcm", "property": "refractive index and optical absorption", "method": {"name": "r²SCAN by independent particles, moved to HSE06's gap, without excitons, local fields, phonons or spin–orbit coupling", "program": "our DFT code"}, "notes": ["The 4f electrons of Nd are held in the core, so every transition from or to them is missing, and the real crystal can absorb light below these onsets.", "The onsets share the error of HSE06's gap. In our tests on six semiconductors with 4f electrons in the core, HSE06's gap was narrower than the measured one, mostly an edge of absorption, by 0.35 eV on average and by up to 0.6.", "Coordinates of k are in the reciprocal axes of the conventional cell.", "The remaining notes are on the crystal's structure and ground state.", "Nd is calculated as trivalent, with its 4f electrons held in the core, so their moment and levels are left out. Its PAW file is pslibrary's, regenerated with an added f projector that was set by agreement with VASP.", "The gap in r²SCAN is typically 20 to 30% too narrow, by our tests."], "structure": {"cell": {"a": 7.895, "c": 13.629}, "sites": [["Ba", "4a", 0, 0, 0.25], ["Nd", "8h", 0.1621, 0.6621, 0], ["Zn", "4b", 0, 0.5, 0.25], ["S", "4c", 0, 0, 0], ["S", "16l", 0.1488, 0.6488, 0.3655]], "relaxed_in": "r²SCAN", "starting_structure": "a measured one from the Crystallography Open Database"}, "values": {"refractive_index_at_long_wavelengths": 2.49, "electronic_permittivity": 6.22, "refractive_index_at_589_nm": 2.64, "refractive_index_at_589_nm_by_polarisation": {"across c": 2.66, "along c": 2.62}, "birefringence_at_long_wavelengths": 0.027, "birefringence_at_589_nm": 0.041, "abbe_number": null, "onset_of_direct_absorption_at_1_per_μm_eV": 3.12, "onset_above_band_gap_eV": 1.05, "onset_of_direct_absorption_at_10_per_μm_eV": 3.45, "direct_absorption_at_589_nm_per_μm": 0, "efficiency_of_an_ideal_solar_cell_0.5_μm_thick_by_direct_absorption_percent": 5.1}, "ground_state": {"method": "r²SCAN", "program": "our DFT code", "energy_above_hull_meV_per_atom": 14, "magnetic_order_without_4f_moments": "none"}, "notes_on_the_results": {"notes": ["Every transition is moved up by 0.52 eV, which makes the least direct gap 2.07 eV, as in HSE06. That is also its band gap.", "The transition across r²SCAN's least direct gap, at the zone-boundary point k = (0, 0, 1), is forbidden or nearly so: its Kane energy 2|p|²/m is under 0.01 eV. The first transition at that point whose mean Kane energy is 1 eV or more lies 1.22 eV higher.", "Direct absorption that is under 1 per μm, but can still matter in a thick piece, begins at the least direct gap of 2.07 eV.", "The polarisations' onsets lie close together: their spread, from where one reaches 1 per μm to where all do, is 0.08 eV.", "Up to 9 eV, the mean ε₂, smoothed, has peaks of 2.0 at 3.6 eV and 11 at 5.4 eV.", "The mean index rises by 0.1338 from 656 to 486 nm, for an Abbe number of 12.3, which doesn't count, since the crystal absorbs at or near those wavelengths.", "Sunlight (AM1.5G) offers 13.1 mA/cm² above the band gap of 2.07 eV, of which a film 500 nm thick on a mirror, with no reflection at its front, absorbs 3.2. With only the radiative loss of a perfect absorber with that gap, a film's efficiency would be 5.1%."], "on_the_method": {"known_error": "We have no test with 4f electrons held in the core, and in our tests on 54 other crystals with direct gaps over 1.2 eV, it missed the refractive index measured below the gap by 3% on average."}}, "run_times": {"this_property": ["Our DFT code, HSE06 single point with band energies (18 atoms, 3×3×3 k-mesh, bands at 4 k-points): 2.3 min on 16 vCPUs (AMD EPYC).", "Our DFT code, r²SCAN single point with independent-particle optics, 2 runs (18 atoms, 36 k-points): 24 s (1 k-point for the optics, 61 empty bands) and 5.7 min (109 empty bands) on 4 vCPUs (AMD EPYC).", "Together these used 61 vCPU-minutes."]}}